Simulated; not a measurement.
{"title": "On amorphous HfO₂ with 6.7 F per nm², one Hf atom takes 3 Cl in exchange for the surface's halide", "sort": "ligand exchange", "process": "A model of a step in thermal atomic layer etching. Materials and reagents are varied systematically, so this pair needn't be a known or workable etch.", "surface": "amorphous HfO₂ with 6.7 F per nm². The reacting atom is one of the top Hf atoms, chosen for its bonds to F. As prepared it has 5 F and 1 O as neighbours, of which 1 F is terminal. But the starting surface here is a rebuilt form that a search found, 0.21 eV below the prepared one in r²SCAN+rVV10, in which the Hf atom has 5 F and 1 O as neighbours. An O and an F beside that atom have traded sites.", "notation": "Each energy is that of its equation's right side less the left, so it's negative where energy is released. What isn't in square brackets is a gas.", "series": [{"series": "On fluorides and fluorinated surfaces, a metal atom takes 3 Cl in exchange for the surface's halide", "what_changes": "the surface", "here": "amorphous HfO₂ with 6.7 F per nm²"}, {"series": "On amorphous HfO₂ with 6.7 F per nm², one Hf atom takes 3 of an anionic ligand in exchange for the surface's halide", "what_changes": "the ligand", "here": "Cl"}, {"series": "On amorphous HfO₂ with 6.7 F per nm², one Hf atom takes one Cl after another", "what_changes": "their number", "here": 3}], "method": {"slab": "The slab was cut from a glass that the learned potential PET-MAD-S 1.6 quenched from the melt, and that r²SCAN+rVV10 relaxed to zero stress. Its lower part is held, and carries three split water molecules. That potential placed the water, and annealed the slab, and r²SCAN+rVV10 then chose among several forms. The top's F atoms took the places of the hydroxyls from four split water molecules. For this record DFT relaxed all but the 49 held atoms of the slab's 97 (Hf₂₈H₆O₅₅F₈), in a periodic cell of 11.05 by 10.82 Å at 92° (1.19 nm²) that is 32.5 Å high.", "dft": "Plane-wave PAW DFT in our DFT code, with a cutoff of 570 eV (around which the plane waves fade out), the Γ point alone, Gaussian smearing of 0.02 eV and a dipole correction. Each gas is one molecule in a box, at the same cutoff. Structures were converged on r²SCAN+rVV10's own forces, to 0.03 eV/Å unless a doubt says otherwise, by our optimiser, in which a learned potential only chooses the next point. Each energy is then a single point with a search for lower electronic states, magnetic ones included. The values in HSE06-D3(BJ), rev-vdW-DF2, RPBE and ωB97M-V are such single points on r²SCAN+rVV10's structures, and not those methods' own minima or saddles. RPBE has no dispersion term, so can put a state that dispersion binds, as it does a large adsorbed molecule, far too high.", "search": "Each changed surface was searched with the potential PET-MAD-S 1.6, learned from r²SCAN without spin, with D3(BJ) added, in 432 to 528 relaxations from random starts, short hot dynamics, ligands placed anew and hops of anions. Only forms in which every ligand is whole and bonded to the reacting atom, and no other metal atom has moved by over 1.6 Å, were counted. Those counts include a deeper search, from new starts and with more moves of anions, for the surface with 2 Cl on its Hf atom and 2 F fewer, the surface with 3 Cl on its Hf atom and 3 F fewer and the surface without its Hf atom and 4 F. The vacancy was also searched without the limit on moves, which gained 0.1 eV at most. More starts were then made from these states' forms and their relatives' (with other ligands, or more or fewer, on this slab or a like one), and most were first relaxed and ranked with a second learned potential. Such a start led DFT to the given form of [the starting surface], [the surface with 2 Cl on its Hf atom and 2 F fewer] and [the surface with 3 Cl on its Hf atom and 3 F fewer]. This record's counts and times leave out that ranking, and the starts that weren't kept. Molecules' shapes and spins were searched with the learned potential OrbMol-v2. DFT relaxed the lowest one or few of each, and its own lowest is given. A lower form may exist."}, "known_errors": ["This sort missed our check against the temperatures at which chlorosilanes and TiCl₄ begin to etch fluoride powders, which tests only an order. Over 17 cases, the energy of an atom's whole removal from one flat face in r²SCAN+rVV10 put 28 of 38 like pairs (74%) in the measured order, where the mark was 75% and chance gives 50%. Those cases rest on seven slabs, and no other ligand or sort of surface was tested.", "A search with twice the effort and another seed led DFT to a form of one of the changed surfaces over 0.1 eV lower in 11 of 46 repeated cases (by up to 1.33 eV). Those repeats were made without any deeper search. On halides, slabs with 1.5 to 2.1 times the atoms changed 12 cases' energies by 0.076 eV on average (2.1% of their mean size), and by at most 0.22. VASP, on the same structures and where it found the same total moments, changed 26 cases' energies by 0.035 eV on average (1.3% of their mean size), and by at most 0.18. A finer k-mesh changed 24 cases' energies by 0.007 eV on average (0.2% of their mean size), and by at most 0.08.", "With two or more ligands on the atom, one search alone can miss a far lower form. ", "Molecules and crystals passed our check of the changes between like cases, against measured or tabulated enthalpies, which include the vibrations that these energies lack. r²SCAN+rVV10's mean errors, with their shares of the enthalpies' mean size, were 0.17 eV (5%) for 19 sublimations of halides, 0.10 eV (9%) for 13 gaseous dimers and adducts, 0.31 eV (33%) for 9 gas reactions that each exchange two to four F for Cl (half of it from InF₃ alone) and 0.33 eV (35%) for 4 reactions that form gaseous acetylacetonates. In the first two groups its values mostly lie above the enthalpies. On r²SCAN+rVV10's structures the four shares were 4, 8, 50 and 52% in HSE06-D3(BJ); 11, 10, 39 and 46% in rev-vdW-DF2; 43, 42, 41 and 53% in RPBE; 4, 5, 35 and 24% in ωB97M-V.", "Energies are electronic ones, extrapolated to no smearing, with no zero-point, thermal or entropy terms and no spin–orbit coupling. They hold for this slab and coverage, and the slab's size wasn't varied for this case.", "These are differences between minima. No barrier was calculated, nor any decomposition of the ligands, and each gas is the one written molecule, though some would condense or form larger ones."], "doubts": ["This is one patch of 1.2 nm² of one glass, whose sites differ from each other and from other patches'."], "values": [{"quantity": "energy to take up the last ligand from its acid", "definition": "[the surface with 2 Cl on its Hf atom and 2 F fewer] + HCl → [the surface with 3 Cl on its Hf atom and 3 F fewer] + HF", "eV": {"r²SCAN+rVV10": 0.26, "HSE06-D3(BJ)": 0.14, "rev-vdW-DF2": 0.26, "RPBE": 0.29, "ωB97M-V": 0.24}, "agreement": "The 4 methods with dispersion agree on the sign, and span 0.12 eV, or 46% of r²SCAN+rVV10's value. RPBE, without dispersion, has the same sign as r²SCAN+rVV10."}, {"quantity": "energy for the atom to leave with its ligands", "definition": "[the surface with 3 Cl on its Hf atom and 3 F fewer] → [the surface without its Hf atom and 4 F] + HfFCl₃", "eV": {"r²SCAN+rVV10": 4.38, "HSE06-D3(BJ)": 4.38, "rev-vdW-DF2": 3.59, "RPBE": 1.8, "ωB97M-V": 4.55}, "agreement": "The 4 methods with dispersion agree on the sign, and span 0.96 eV, or 22% of r²SCAN+rVV10's value. RPBE, without dispersion, has the same sign as r²SCAN+rVV10."}, {"quantity": "energy for the atom to leave as its plain halide", "definition": "[the starting surface] → [the surface without its Hf atom and 4 F] + HfF₄", "eV": {"r²SCAN+rVV10": 4.53, "HSE06-D3(BJ)": 4.27, "rev-vdW-DF2": 3.63, "RPBE": 1.97, "ωB97M-V": 4.66}, "agreement": "The 4 methods with dispersion agree on the sign, and span 1.03 eV, or 23% of r²SCAN+rVV10's value. RPBE, without dispersion, has the same sign as r²SCAN+rVV10."}, {"quantity": "energy of the whole removal from this site", "definition": "[the starting surface] + 3 HCl → [the surface without its Hf atom and 4 F] + HfFCl₃ + 3 HF", "eV": {"r²SCAN+rVV10": 5.09, "HSE06-D3(BJ)": 4.64, "rev-vdW-DF2": 4.26, "RPBE": 2.63, "ωB97M-V": 5.22}, "agreement": "The 4 methods with dispersion agree on the sign, and span 0.96 eV, or 19% of r²SCAN+rVV10's value. RPBE, without dispersion, has the same sign as r²SCAN+rVV10."}, {"quantity": "energy to take up the last ligand from another reagent", "definition": "[the surface with 2 Cl on its Hf atom and 2 F fewer] + SiCl₄ → [the surface with 3 Cl on its Hf atom and 3 F fewer] + SiFCl₃", "eV": {"r²SCAN+rVV10": -0.28, "HSE06-D3(BJ)": -0.3, "rev-vdW-DF2": -0.22, "RPBE": -0.17, "ωB97M-V": -0.29}, "agreement": "The 4 methods with dispersion agree on the sign, and span 0.08 eV, or 29% of r²SCAN+rVV10's value. RPBE, without dispersion, has the same sign as r²SCAN+rVV10."}, {"quantity": "energy of the whole removal from this site by that reagent", "definition": "[the starting surface] + 3 SiCl₄ → [the surface without its Hf atom and 4 F] + HfFCl₃ + 3 SiFCl₃", "eV": {"r²SCAN+rVV10": 3.46, "HSE06-D3(BJ)": 3.34, "rev-vdW-DF2": 2.82, "RPBE": 1.25, "ωB97M-V": 3.65}, "agreement": "The 4 methods with dispersion agree on the sign, and span 0.83 eV, or 24% of r²SCAN+rVV10's value. RPBE, without dispersion, has the same sign as r²SCAN+rVV10."}], "notes": ["In the search for the surface with 2 Cl on its Hf atom and 2 F fewer, the learned potential met a form 0.16 eV below the given one, in which a ligand was no longer bonded to the reacting atom, and which DFT didn't calculate. That form was passed over, so the state may be metastable.", "Around the vacancy, 1 of the surface's own O has changed site. That state's energy includes this, on which the methods can differ much."], "states": {"about": "All of these are r²SCAN+rVV10's, unless a key names another method. An atom's number is its place in the cell, and a bonded neighbour is any atom within about 1.3 times the sum of the covalent radii. A slab's gap and edges are those of the whole thin slab at its k-points, surface states and underside included, so they aren't the material's own. Where a molecule has no bound empty level, its LUMO is a state of its box. The dipole is the whole cell's, and is positive where its positive end is on top. Numbers differ from state to state. Positions are those of the reacting atom, its ligands and their bonded neighbours, or of the atoms around a vacancy, with the vacuum along +z.", "each": [{"state": "the starting surface", "formula": "Hf₂₈H₆O₅₅F₈", "other_starts_relaxed_by_dft_lie_higher_by_eV": [0.21], "bonded_neighbours_Å": {"Hf55": "F97 1.88, F72 2.07, F94 2.12, F96 2.16, F95 2.20, O81 1.94"}, "bonds_that_tie_it_to_the_surface_Å": {"Hf55": [1.94, 2.07, 2.12, 2.16, 2.2]}, "bader_charges_e": {"Hf55": 2.83}, "gap_eV": {"r²SCAN+rVV10": 4.42, "HSE06-D3(BJ)": 5.53}, "band_edges_from_the_vacuum_eV": {"r²SCAN+rVV10": {"highest_filled": -7.47, "lowest_empty": -3.05}, "HSE06-D3(BJ)": {"highest_filled": -8.19, "lowest_empty": -2.66}}, "dipole_e_Å": -0.63, "positions_Å": "Hf55 4.42 5.08 17.03; F72 5.22 3.18 17.17; O81 6.02 6.02 16.47; F94 3.00 6.65 17.15; F95 2.74 3.65 16.98; F96 3.51 5.46 15.11; F97 4.49 5.29 18.90"}, {"state": "the surface with 2 Cl on its Hf atom and 2 F fewer", "formula": "Hf₂₈H₆O₅₅Cl₂F₆", "other_starts_relaxed_by_dft_lie_higher_by_eV": [0.23, 0.27, 0.31, 0.33], "bonded_neighbours_Å": {"Hf55": "F95 1.88, F72 2.03, F94 2.13, O81 1.91, Cl96 2.57, Cl97 2.84"}, "bonds_that_tie_it_to_the_surface_Å": {"Hf55": [1.91, 2.03, 2.13]}, "ligands'_bonds_to_metal_atoms_Å": ["Cl: Cl96–Hf55 2.57, Cl96–Hf84 2.57", "Cl: Cl97–Hf55 2.84, Cl97–Hf74 2.97, Cl97–Hf79 2.59"], "rise_from_its_starting_place_Å": 0.17, "bader_charges_e": {"Hf55": 2.74, "Cl96": -0.67, "Cl97": -0.7, "sum over the ligands": -1.38}, "gap_eV": {"r²SCAN+rVV10": 4.47, "HSE06-D3(BJ)": 5.58}, "dipole_e_Å": -0.66}, {"state": "the surface with 3 Cl on its Hf atom and 3 F fewer", "formula": "Hf₂₈H₆O₅₅Cl₃F₅", "other_starts_relaxed_by_dft_lie_higher_by_eV": [0.27, 0.29, 0.33], "bonded_neighbours_Å": {"Hf55": "O81 1.90, F72 2.02, F94 2.12, Cl97 2.33, Cl95 2.57, Cl96 2.86"}, "bonds_that_tie_it_to_the_surface_Å": {"Hf55": [1.9, 2.02, 2.12]}, "ligands'_bonds_to_metal_atoms_Å": ["Cl: Cl95–Hf55 2.57, Cl95–Hf84 2.56", "Cl: Cl96–Hf55 2.86, Cl96–Hf74 2.95, Cl96–Hf79 2.58", "Cl: Cl97–Hf55 2.33"], "rise_from_its_starting_place_Å": 0.21, "bader_charges_e": {"Hf55": 2.65, "Cl95": -0.68, "Cl96": -0.7, "Cl97": -0.62, "sum over the ligands": -2.0}, "gap_eV": {"r²SCAN+rVV10": 4.47, "HSE06-D3(BJ)": 5.58}, "band_edges_from_the_vacuum_eV": {"r²SCAN+rVV10": {"highest_filled": -7.59, "lowest_empty": -3.12}, "HSE06-D3(BJ)": {"highest_filled": -8.3, "lowest_empty": -2.72}}, "dipole_e_Å": -0.68, "positions_Å": "Hf55 4.67 5.19 17.24; F72 5.49 3.37 16.93; Hf74 4.73 1.54 15.94; Hf79 1.84 3.19 15.08; O81 6.14 6.20 16.59; Hf84 1.88 6.95 15.42; F94 3.58 5.52 15.45; Cl95 2.90 6.98 17.77; Cl96 2.75 3.08 17.49; Cl97 5.07 5.15 19.54"}, {"state": "HCl", "formula": "HCl", "bonded_neighbours_Å": {"H1": "Cl2 1.28"}, "bader_charges_e": {"H1": 0.29, "Cl2": -0.29}}, {"state": "HF", "formula": "HF", "bonded_neighbours_Å": {"H1": "F2 0.92"}, "bader_charges_e": {"H1": 0.72, "F2": -0.72}}, {"state": "the surface without its Hf atom and 4 F", "formula": "Hf₂₇H₆O₅₅F₄", "other_starts_relaxed_by_dft_lie_higher_by_eV": [0.21, 0.35, 0.42], "bonded_neighbours_Å": {"F92": "Hf82 1.91", "Hf82": "F92 1.91, O81 1.96, O67 1.99, O76 2.11, O54 2.18", "Hf77": "O23 2.00, O51 2.01, O73 2.07, O76 2.15, O53 2.24, O64 2.26", "Hf72": "O23 1.98, O57 1.99, O51 2.07, O65 2.08, F80 2.23, F75 2.34", "Hf70": "F69 1.89, O55 2.01, O78 2.05, O60 2.07, O66 2.11", "Hf24": "O44 2.00, O64 2.01, O25 2.02, O51 2.08, O10 2.11, O79 2.23", "O79": "Hf48 1.99, Hf38 2.20, Hf24 2.23", "Hf38": "O34 1.99, O29 2.05, O10 2.09, O55 2.13, O79 2.20, O83 2.29, O44 2.34"}, "gap_eV": {"r²SCAN+rVV10": 4.35, "HSE06-D3(BJ)": 5.45}, "dipole_e_Å": -0.44, "positions_Å": "Hf24 4.00 3.95 12.77; Hf38 6.21 5.76 11.69; Hf70 7.59 6.55 15.21; Hf72 4.60 1.57 15.97; Hf77 2.01 3.12 15.26; O79 4.14 6.14 12.36; Hf82 1.89 7.03 15.51; F92 3.17 6.84 16.91"}, {"state": "HfFCl₃", "formula": "HfCl₃F", "bonded_neighbours_Å": {"Hf1": "F2 1.87, Cl5 2.31, Cl4 2.31, Cl3 2.31"}, "bader_charges_e": {"Hf1": 2.5, "F2": -0.67, "Cl3": -0.61, "Cl4": -0.61, "Cl5": -0.61}, "homo_lumo_gap_eV": {"r²SCAN+rVV10": 6.11, "HSE06-D3(BJ)": 7.06}, "positions_Å": "Hf1 7.57 7.34 7.49; F2 6.31 6.49 6.40; Cl3 7.07 9.59 7.59; Cl4 7.45 6.40 9.60; Cl5 9.67 7.01 6.59"}, {"state": "HfF₄", "formula": "HfF₄", "bonded_neighbours_Å": {"Hf1": "F5 1.89, F2 1.89, F4 1.89, F3 1.89"}, "bader_charges_e": {"Hf1": 2.78, "F5": -0.69}}, {"state": "SiCl₄", "formula": "SiCl₄", "bonded_neighbours_Å": {"Si1": "Cl3 2.02, Cl2 2.02, Cl5 2.02, Cl4 2.02"}, "bader_charges_e": {"Si1": 3.03, "Cl5": -0.76}}, {"state": "SiFCl₃", "formula": "SiCl₃F", "bonded_neighbours_Å": {"Si1": "F2 1.57, Cl3 2.01, Cl4 2.01, Cl5 2.01"}, "bader_charges_e": {"Si1": 3.14, "F2": -0.86, "Cl5": -0.76}}]}, "run_times": ["r²SCAN+rVV10 relaxation in our DFT code, with the learned potential PET-MAD choosing the steps, 22 runs (92 to 97 atoms): 44 to 187 s each on 16 vCPUs (AMD EPYC, AMD EPYC 9755, Intel Xeon).", "r²SCAN+rVV10 single point in our DFT code, with a search for lower electronic states, 22 runs (92 to 97 atoms): 86 to 296 s each on 16 vCPUs (AMD EPYC, AMD EPYC 9755).", "search for low forms with the learned potential PET-MAD and D3(BJ), 8 runs (92 to 97 atoms): 934 to 3,118 s each on 16 vCPUs (AMD EPYC, Intel Xeon).", "search for low forms with the learned potential PET-MAD and D3(BJ), 2 runs (92 to 97 atoms): 1,340 to 1,864 s each on 32 vCPUs (AMD EPYC, Intel Xeon).", "rev-vdW-DF2 single point in our DFT code, with a search for lower electronic states, 5 runs (92 to 97 atoms): 72 to 231 s each on 16 vCPUs (AMD EPYC, AMD EPYC 9755, Intel Xeon 6975P-C).", "RPBE single point in our DFT code, with a search for lower electronic states, 5 runs (92 to 97 atoms): 41 to 123 s each on 16 vCPUs (AMD EPYC, AMD EPYC 9755, Intel Xeon 6975P-C).", "HSE06-D3(BJ) single point in our DFT code, with a search for lower electronic states, 3 runs (97 atoms): 20 to 21 s each on one H100.", "ωB97M-V single point in our DFT code, with a search for lower electronic states, 3 runs (97 atoms): 52 to 58 s each on one H100.", "search for a molecule's low forms with the learned potential OrbMol-v2, 6 runs (2 to 5 atoms): 7 to 18 s each on 8 vCPUs (AMD EPYC, Intel Xeon).", "r²SCAN+rVV10 relaxation of a molecule in our DFT code, with the learned potential OrbMol-v2 choosing the steps, 6 runs (2 to 5 atoms): 12 to 21 s each on 16 vCPUs (AMD EPYC).", "r²SCAN+rVV10 single point of a molecule in our DFT code, with a search for lower electronic states, 6 runs (2 to 5 atoms): 31 to 57 s each on 8 vCPUs (AMD EPYC).", "rev-vdW-DF2 single point of a molecule in our DFT code, with a search for lower electronic states, 6 runs (2 to 5 atoms): 18 to 27 s each on 8 vCPUs (AMD EPYC).", "RPBE single point of a molecule in our DFT code, with a search for lower electronic states, 6 runs (2 to 5 atoms): 9 to 15 s each on 8 vCPUs (AMD EPYC).", "HSE06-D3(BJ) single point of a molecule in our DFT code, with a search for lower electronic states, 4 runs (2 to 5 atoms): 17 to 28 s each on 8 vCPUs (AMD EPYC).", "ωB97M-V single point of a molecule in our DFT code, with a search for lower electronic states, 4 runs (2 to 5 atoms): 60 to 99 s each on 8 vCPUs (AMD EPYC).", "HSE06-D3(BJ) single point in our DFT code, with a search for lower electronic states (92 atoms): 20 s on one H200.", "ωB97M-V single point in our DFT code, with a search for lower electronic states (92 atoms): 46 s on one H200.", "HSE06-D3(BJ) single point of a molecule in our DFT code, with a search for lower electronic states, 2 runs (5 atoms): 11 to 12 s each on one H200.", "ωB97M-V single point of a molecule in our DFT code, with a search for lower electronic states (5 atoms): 15 s on one H200.", "ωB97M-V single point of a molecule in our DFT code, with a search for lower electronic states (5 atoms): 17 s on one H100.", "HSE06-D3(BJ) single point in our DFT code, with a search for lower electronic states (92 atoms): 822 s on 16 vCPUs (AMD EPYC 9755).", "ωB97M-V single point in our DFT code, with a search for lower electronic states (92 atoms): 2,588 s on 16 vCPUs (AMD EPYC)."]}